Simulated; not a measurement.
{"formula": "Mo2S3", "space_group": "P2_1/m", "property": "optical response and colour of a metal", "method": {"name": "r²SCAN", "program": "dft", "known_error": "In our tests on 21 metals, its reflectance near 633 nm missed the measured one by 4 percentage points in the median, but by 19 to 28 in copper, TiN and AuAl₂, and in an earlier test by 38 in VN."}, "notes": ["The spectrum is that of independent particles, without local fields or spin–orbit coupling. The free electrons' damping isn't calculated, but taken as 0.1 eV. The transitions between bands are smeared by 0.1 eV, and their lifetimes, which would smooth peaks and dips, are left out.", "A reflectance is a flat surface's at normal incidence, and the colour is that of its mirror reflection in daylight. They and ε are means over polarisations. The film is free-standing and has that mean ε, and the sunlight is AM1.5G. The sphere is far smaller than the wavelength, and a value for a range is a mean over photon energy. The dip is the lowest clear local minimum from 390 to 750 nm, and its place is only rough.", "The lowest plasmon is taken as the first energy at which ε₁ rises through zero with an ε₂ under 2, or under 5 if that zero is sharp."], "caution": "Some of these results are doubtful; see the notes after them.", "structure": {"cell": {"a": 6.139, "b": 3.208, "c": 8.695, "beta": 102.68}, "sites": [["Mo", "2e", 0.1072, 0.25, 0.1232], ["Mo", "2e", 0.3148, 0.25, 0.511], ["S", "2e", 0.5042, 0.25, 0.3044], ["S", "2e", 0.7266, 0.25, 0.0142], ["S", "2e", 0.9706, 0.25, 0.6578]], "relaxed_in": "r²SCAN", "starting_structure": "a measured one from the Crystallography Open Database"}, "values": {"unscreened_plasma_energy_of_free_electrons_eV": 2.85, "least_unscreened_plasma_energy_over_polarisations_eV": 0.97, "polarisation_of_plasmon_and_onset": "in the direction in which the crystal conducts best", "lowest_plasmon_eV": null, "interband_onset_eV": null, "reflectance_percent": {"450 nm": 42, "550 nm": 40, "633 nm": 40, "650 nm": 40}, "permittivity_at_633_nm": {"ε1": 13, "ε2": 11}, "dip_in_reflectance": {"wavelength_nm": 390, "reflectance_percent": 38}, "interband_ε2": {"0.5 eV": 12, "0.75 eV": 11, "1 eV": 9.9, "1.25 eV": 11, "1.5 eV": 10, "2 eV": 11, "3 eV": 12, "5 eV": 12}, "colour_CIELAB": {"L*": 70, "a*": 0, "b*": -2, "C*": 2}, "sunlight_absorbed_by_an_opaque_piece_percent": 58, "daylight_through_a_10_nm_film_percent": 32, "width_of_hyperbolic_range_eV": 0.56, "absorption_of_a_small_sphere_in_water_um2_per_um3": {"400 to 700 nm": 9.7, "700 to 1350 nm": 5.6}, "mean_interband_ε2_from_800_to_2500_nm": 11}, "ground_state": {"method": "r²SCAN", "program": "dft", "energy_above_hull_meV_per_atom": 63, "magnetic_order": "ferromagnetic"}, "notes_on_the_results": {"notes": ["The free electrons' plasma energy is 2.85 eV (4.7 along b, 1.3 perpendicular to the ab plane and 1.0 along a). The plasmon is given for light polarised in the direction in which the crystal conducts best. That polarisation's ε₁ first rises through zero at 1.18 eV, but with an ε₂ of 9.0 that is too damped to count as a plasmon. That polarisation has no plasmon up to 23 eV.", "Up to 8 eV, the mean ε₂ of the transitions between bands has local peaks of 15 at 2.6 eV and 13 at 4.3 eV. For light polarised in the direction in which the crystal conducts best, the ε₂ of the transitions between bands is already over 1 at 0.3 eV, the lowest energy that is looked at, so no onset is given.", "At 633 nm, depending on the polarisation, the reflectance runs from 37 to 44%, a contrast of 7 points.", "The absorption of a small sphere of it in water has no strong, clear peak between 0.5 and 5 eV, but rises to 35 μm² per μm³ by 5 eV. The sphere's plasmon needs ε₁ near −3.5 and a small ε₂.", "From 0.32 eV to 0.88 eV the crystal is hyperbolic: ε₁ is negative for one polarisation and positive for another, and in both larger in size than ε₂. The loss matters least at 0.68 eV, where ε is −31 + 16i along b and 22 + 11i nearly perpendicular to the bc plane. Its lower end is set by the positive ε₁, where ε is 16 + 17i at 39° from a. Its upper end is set by the negative ε₁, where ε is −12 + 12i along b.", "These are the figures of the magnetic order that is given, and can change much with that order. The plasma energy and colour can be far off if the moments are false. Its free electrons move almost only along one direction. Such a metal often opens a gap by a Peierls distortion, which needs a larger cell or less symmetry than the relaxation allows.", "The remaining notes are on the crystal's structure and ground state.", "DFT often gives a metal weak moments that the real one lacks, so this one's may not be real."]}, "run_times": {"this_property": ["r²SCAN single point with independent-particle optics (10 atoms, 528 k-points, 70 empty bands, spin-polarised): 50 min on 16 vCPUs (AMD EPYC)."]}}